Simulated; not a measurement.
{"series": "Loss of L from MoCl5L as a neutral molecule, in the gas", "what_changes": "the ligand L", "about": "These values are gathered from the members' own records, and the series may have further members that aren't given here. A pair of members is compared in the methods that have both. The methods disagree on it if two put it in opposite orders, each by more than any stated margin, and it's otherwise too close to tell if one is within that margin. Signs are counted likewise. A percentage is null where the mean size is within the margin. Agreement between methods doesn't show that they're right.", "quantities": [{"quantity": "the reaction's enthalpy at 298 K, in kJ/mol", "methods_and_checks": ["Single points, in Gaussian bases, on PBE0-D3(BJ) structures, with shared vibrational and spin–orbit terms. CCSD(T) is in a triple-zeta basis, with MP2's correction to quadruple zeta. A member may never have been made. The check that follows covers only the members that are marked as within it. On 25 measured binding enthalpies of neutral ligands (mostly CO on transition metals, and amines and ethers on group 13), ωB97M-V is off by a mean of 13 kJ/mol (12%), and misses the marks that were set beforehand."], "members": [{"member": "MoCl5(C2H4) (L = C2H4, ethylene)", "note": "It's within the check.", "ωB97M-V": 22.1, "PBE0-D3(BJ)": 24.9, "r²SCAN-D4": 23.9, "ωB97M(2)": 27.6, "CCSD(T)": 22.8}, {"member": "MoCl5(CO) (L = CO, carbonyl)", "note": "It's within the check.", "ωB97M-V": 24.0, "PBE0-D3(BJ)": 36.0, "r²SCAN-D4": 35.0, "ωB97M(2)": 30.9, "CCSD(T)": 28.0}, {"member": "MoCl5(PH3) (L = PH3, phosphine)", "note": "It's within the check.", "ωB97M-V": 59.6, "PBE0-D3(BJ)": 68.1, "r²SCAN-D4": 56.6, "ωB97M(2)": 66.5, "CCSD(T)": 64.9}, {"member": "MoCl5(PMe3) (L = PMe3, trimethylphosphine)", "note": "It's within the check.", "ωB97M-V": 138.7, "PBE0-D3(BJ)": 146.3, "r²SCAN-D4": 133.7, "ωB97M(2)": 145.2, "CCSD(T)": 142.9}, {"member": "MoCl5(AsH3) (L = AsH3, arsine)", "note": "It's within the check.", "ωB97M-V": 41.8, "PBE0-D3(BJ)": 48.6, "r²SCAN-D4": 35.6, "ωB97M(2)": 51.6, "CCSD(T)": 46.8}, {"member": "MoCl5(NH3) (L = NH3, ammine)", "note": "It's within the check.", "ωB97M-V": 103.8, "PBE0-D3(BJ)": 102.5, "r²SCAN-D4": 100.5, "ωB97M(2)": 107.2, "CCSD(T)": 105.5}, {"member": "MoCl5(NH2Me) (L = NH2Me, methylamine)", "note": "It's within the check.", "ωB97M-V": 119.1, "PBE0-D3(BJ)": 116.7, "r²SCAN-D4": 115.1, "ωB97M(2)": 124.9, "CCSD(T)": 123.9}, {"member": "MoCl5(NHMe2) (L = NHMe2, dimethylamine)", "note": "It's within the check.", "ωB97M-V": 115.2, "PBE0-D3(BJ)": 111.2, "r²SCAN-D4": 109.8, "ωB97M(2)": 123.9, "CCSD(T)": 123.7}, {"member": "MoCl5(NMe3) (L = NMe3, trimethylamine)", "note": "It's within the check.", "ωB97M-V": 85.7, "PBE0-D3(BJ)": 81.7, "r²SCAN-D4": 80.3, "ωB97M(2)": 96.1, "CCSD(T)": 96.0}, {"member": "MoCl5(py) (L = py, pyridine)", "note": "It's within the check.", "ωB97M-V": 106.2, "PBE0-D3(BJ)": 106.4, "r²SCAN-D4": 104.9, "ωB97M(2)": 115.7, "CCSD(T)": 113.2}, {"member": "MoCl5(NCMe) (L = NCMe, acetonitrile)", "note": "It's within the check. ", "ωB97M-V": 58.2, "PBE0-D3(BJ)": 61.6, "r²SCAN-D4": 63.1, "ωB97M(2)": 65.2, "CCSD(T)": 60.8}, {"member": "MoCl5(OMe2) (L = OMe2, dimethyl ether)", "note": "It's within the check.", "ωB97M-V": 63.6, "PBE0-D3(BJ)": 56.6, "r²SCAN-D4": 60.3, "ωB97M(2)": 68.9, "CCSD(T)": 66.8}, {"member": "MoCl5(thf) (L = thf, tetrahydrofuran)", "note": "It's within the check.", "ωB97M-V": 82.2, "PBE0-D3(BJ)": 78.2, "r²SCAN-D4": 83.5, "ωB97M(2)": 88.8, "CCSD(T)": 85.6}, {"member": "MoCl5(SMe2) (L = SMe2, dimethyl sulfide)", "note": "It's within the check.", "ωB97M-V": 79.8, "PBE0-D3(BJ)": 86.7, "r²SCAN-D4": 82.2, "ωB97M(2)": 88.3, "CCSD(T)": 84.1}], "agreement": {"margin": 4.0, "all methods": {"on_each_member's_sign": {"agree": 14, "disagree": 0}, "on_each_pair's_order": {"agree": 81, "disagree": 3, "too_close_to_tell": 7}}, "PBE0-D3(BJ) against ωB97M-V": {"on_each_member's_sign": {"agree": 14, "disagree": 0}, "on_each_pair's_order": {"agree": 82, "disagree": 2, "too_close_to_tell": 7}, "mean_difference": 1.82, "mean_absolute_difference_as_percent_of_the_mean_size": 6.4, "mean_absolute_difference_in_changes_between_members_as_percent_of_their_mean_size": 16.3}, "r²SCAN-D4 against ωB97M-V": {"on_each_member's_sign": {"agree": 14, "disagree": 0}, "on_each_pair's_order": {"agree": 81, "disagree": 0, "too_close_to_tell": 10}, "mean_difference": -1.11, "mean_absolute_difference_as_percent_of_the_mean_size": 5.3, "mean_absolute_difference_in_changes_between_members_as_percent_of_their_mean_size": 12.7}, "ωB97M(2) against ωB97M-V": {"on_each_member's_sign": {"agree": 14, "disagree": 0}, "on_each_pair's_order": {"agree": 83, "disagree": 0, "too_close_to_tell": 8}, "mean_difference": 7.2, "mean_absolute_difference_as_percent_of_the_mean_size": 9.2, "mean_absolute_difference_in_changes_between_members_as_percent_of_their_mean_size": 5.4}, "CCSD(T) against ωB97M-V": {"on_each_member's_sign": {"agree": 14, "disagree": 0}, "on_each_pair's_order": {"agree": 84, "disagree": 0, "too_close_to_tell": 7}, "mean_difference": 4.64, "mean_absolute_difference_as_percent_of_the_mean_size": 5.9, "mean_absolute_difference_in_changes_between_members_as_percent_of_their_mean_size": 6.9}}}, {"quantity": "the length of the bond that breaks, in Å", "methods_and_checks": ["Relaxed in PBE0-D3(BJ), in the DFT code. On 33 measured gas-phase bond lengths, PBE0-D3(BJ) is off by a mean of 0.009 Å (0.5%), and passes the marks that were set beforehand."], "members": [{"member": "MoCl5(CO) (L = CO, carbonyl)", "PBE0-D3(BJ)": 2.254}, {"member": "MoCl5(PH3) (L = PH3, phosphine)", "PBE0-D3(BJ)": 2.585}, {"member": "MoCl5(PMe3) (L = PMe3, trimethylphosphine)", "PBE0-D3(BJ)": 2.605}, {"member": "MoCl5(AsH3) (L = AsH3, arsine)", "PBE0-D3(BJ)": 2.71}, {"member": "MoCl5(NH3) (L = NH3, ammine)", "PBE0-D3(BJ)": 2.288}, {"member": "MoCl5(NH2Me) (L = NH2Me, methylamine)", "PBE0-D3(BJ)": 2.295}, {"member": "MoCl5(NHMe2) (L = NHMe2, dimethylamine)", "PBE0-D3(BJ)": 2.352}, {"member": "MoCl5(NMe3) (L = NMe3, trimethylamine)", "PBE0-D3(BJ)": 2.451}, {"member": "MoCl5(py) (L = py, pyridine)", "PBE0-D3(BJ)": 2.295}, {"member": "MoCl5(NCMe) (L = NCMe, acetonitrile)", "PBE0-D3(BJ)": 2.219}, {"member": "MoCl5(OMe2) (L = OMe2, dimethyl ether)", "PBE0-D3(BJ)": 2.273}, {"member": "MoCl5(thf) (L = thf, tetrahydrofuran)", "PBE0-D3(BJ)": 2.163}, {"member": "MoCl5(SMe2) (L = SMe2, dimethyl sulfide)", "PBE0-D3(BJ)": 2.644}]}]}